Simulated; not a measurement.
{"formula": "Pt", "space_group": "Im-3m", "property": "plasma frequency and Fermi velocity", "method": {"name": "r²SCAN", "program": "The DFT code and BoltzTraP2 26.3.1", "known_error": "In our tests on 28 metals, its plasma frequencies missed the measured ones by 13% in the median and were mostly too high, most of all in the magnets Fe and FeSn, at 1.7 and 2.6 times the measured."}, "notes": ["BoltzTraP2 interpolated the bands from 413 irreducible k-points. The sums over the Fermi surface are at 300 K, without spin–orbit coupling. The plasma frequency is Drude's, unscreened. All electrons are taken to have one mean free path λ, which isn't calculated. Correlations that make electrons heavier are left out."], "caution": "The crystal's structure or ground state is in some doubt; see the notes after the results.", "values": {"plasma_frequency_eV": 9.75, "rms_fermi_velocity_1e5_m_per_s": 8.04, "resistivity_times_mean_free_path_1e-16_ohm_m2": 4.4}, "measured": ["Measured on Pt (Fm-3m): plasma energy 6.6 eV (300 K, infrared Drude fit).", "Measured on Pt (Fm-3m): plasma energy 5.15 eV (Drude fit by eye to infrared optical constants)."], "structure": {"cell": {"a": 3.14}, "sites": [["Pt", "2a", 0, 0, 0]], "relaxed_in": "r²SCAN", "starting_structure": "a calculated one from the Alexandria database"}, "ground_state": {"method": "r²SCAN", "program": "dft", "energy_above_hull_meV_per_atom": 95, "magnetic_order": "none"}, "notes_on_the_results": {"notes": ["On their own k-mesh, these sums have 0.87 states per eV and atom at the Fermi level.", "The remaining notes are on the crystal's structure and ground state.", "Another structure of this formula, a measured one (COD 4334349) in space group Fm-3m, lies 93 meV per atom below the crystal."]}, "run_times": {"this_property": ["r²SCAN single point with band energies, 3 runs (1 atom, 14×14×14 k-mesh): from 4 s (bands at 413 k-points) to 6 s (bands at 320 k-points) on 4 vCPUs (Intel Xeon), summing to 16 s.", "BoltzTraP2, band interpolation and Boltzmann transport, 2 runs (1 atom, 4 bands): 9 s (165 irreducible k-points) and 9 s (413 irreducible k-points) on 4 vCPUs (Intel Xeon).", "Together these used 2.3 vCPU-minutes."]}}